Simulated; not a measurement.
{"formula": "Rb4Nb2Si8O23", "space_group": "P-1", "property": "dielectric response", "method": {"name": "r²SCAN perturbation theory, at 0 K", "program": "dft", "known_error": "In our tests against measurements, in r²SCAN, electronic permittivities under 5, in transition metals' compounds, were typically 10% off (4 crystals), and static ones under 20 were 4% off (85, mostly measured at room temperature)."}, "notes": ["The indices and the reflectance, at normal incidence, hold well below the gap and above the vibrations, and the polarisability is by Clausius and Mossotti's relation. A single permittivity is a mean over directions, and the single index and the reflectance follow from the mean electronic permittivity. The principal indices are listed lowest first, and the birefringence is their spread.", "Tensors have x along a and y in the plane of a and b, and a Born tensor is that of the atom at its site's listed position, with a row for each direction of the field. An element's sites are numbered in the structure's order.", "The listed frequencies are harmonic, at Γ and transverse, with each degenerate set given once. Stability away from Γ wasn't calculated.", "The remaining notes are on the crystal's structure and ground state.", "In a wide-gap oxide of Ti, V, Nb, Ta, Mo or W, the gap in r²SCAN is typically 0 to 15% below the measured edge of absorption, by our tests."], "caution": "Some of these results are doubtful; see the notes after them.", "structure": {"cell": {"a": 6.919, "b": 7.794, "c": 11.037, "alpha": 76.36, "beta": 89.03, "gamma": 71.54}, "sites": [["Rb", "2i", 0.291, 0.2792, 0.4934], ["Rb", "2i", 0.3147, 0.2225, 0.1475], ["Nb", "2i", 0.2152, 0.7559, 0.6808], ["Si", "2i", 0.0534, 0.3635, 0.7854], ["Si", "2i", 0.1562, 0.7969, 0.9971], ["Si", "2i", 0.1667, 0.8323, 0.368], ["Si", "2i", 0.4995, 0.302, 0.8046], ["O", "1a", 0, 0, 0], ["O", "2i", 0.0243, 0.5712, 0.7124], ["O", "2i", 0.0221, 0.7498, 0.2996], ["O", "2i", 0.0568, 0.0493, 0.3626], ["O", "2i", 0.0711, 0.6412, 0.0869], ["O", "2i", 0.1751, 0.7657, 0.8605], ["O", "2i", 0.2275, 0.7066, 0.5082], ["O", "2i", 0.293, 0.2455, 0.829], ["O", "2i", 0.3734, 0.8975, 0.6484], ["O", "2i", 0.3792, 0.7735, 0.0578], ["O", "2i", 0.3711, 0.821, 0.2881], ["O", "2i", 0.4567, 0.5191, 0.7451]], "relaxed_in": "r²SCAN", "starting_structure": "a measured one from the Crystallography Open Database"}, "values": {"static_permittivity": 8.53, "electronic_permittivity": 2.68, "ionic_permittivity": 5.85, "refractive_index": 1.64, "principal_refractive_indices": [1.622, 1.641, 1.649], "birefringence": 0.028, "reflectance_below_the_gap": 0.058, "electronic_polarisability_Å3_per_formula_unit": 46.9, "static_permittivity_tensor": [[8.72, 0.3, -0.39], [0.3, 7.89, -0.21], [-0.39, -0.21, 8.98]], "electronic_permittivity_tensor": [[2.65, -0.03, 0], [-0.03, 2.68, -0.02], [0, -0.02, 2.71]], "born_charges_e": [{"site": "Rb1", "mean": 1.27, "tensor": [[1.37, 0.02, -0.05], [0.02, 1.22, -0.05], [0, -0.01, 1.21]]}, {"site": "Rb2", "mean": 1.27, "tensor": [[1.4, -0.04, 0.02], [-0.02, 1.18, 0.01], [-0.02, -0.01, 1.22]]}, {"site": "Nb", "mean": 5.39, "tensor": [[5.01, -0.13, 0.12], [-0.5, 5.34, -0.22], [-0.06, 0.14, 5.83]]}, {"site": "Si1", "mean": 3.29, "tensor": [[3.44, 0.47, -0.19], [0.56, 3.29, -0.16], [-0.17, 0.13, 3.13]]}, {"site": "Si2", "mean": 3.61, "tensor": [[3.14, -0.08, -0.09], [-0.34, 3.34, 0.2], [0.14, 0.23, 4.33]]}, {"site": "Si3", "mean": 3.56, "tensor": [[3.17, -0.55, 0.01], [-0.16, 3.67, 0.64], [0.09, -0.36, 3.83]]}, {"site": "Si4", "mean": 3.41, "tensor": [[3.38, -0.68, 0.24], [-0.19, 3.63, -0.24], [0.1, -0.17, 3.23]]}, {"site": "O1", "mean": -1.93, "tensor": [[-1.29, 0.63, 0.04], [0.74, -3.07, -0.04], [0.02, -0.13, -1.43]]}, {"site": "O2", "mean": -1.88, "tensor": [[-2.05, -0.69, 0.23], [-0.78, -2.2, 0.44], [0.25, 0.39, -1.39]]}, {"site": "O3", "mean": -1.89, "tensor": [[-1.93, -0.76, -0.54], [-0.86, -1.98, -0.75], [-0.61, -0.62, -1.77]]}, {"site": "O4", "mean": -2.01, "tensor": [[-1.83, 1.1, -0.24], [1.1, -2.86, 0.28], [-0.38, 0.54, -1.36]]}, {"site": "O5", "mean": -1.82, "tensor": [[-1.74, -0.26, 0.81], [-0.23, -1.38, 0.26], [0.77, 0.24, -2.34]]}, {"site": "O6", "mean": -2.1, "tensor": [[-1.09, 0.12, 0.23], [0.16, -1.37, -0.84], [0.22, -0.91, -3.85]]}, {"site": "O7", "mean": -2.01, "tensor": [[-1.08, 0.11, -0.28], [0.06, -1.45, -0.38], [-0.13, -0.28, -3.49]]}, {"site": "O8", "mean": -1.7, "tensor": [[-2.58, 0.17, -0.08], [0.05, -1.35, 0.2], [-0.04, 0.16, -1.17]]}, {"site": "O9", "mean": -1.66, "tensor": [[-2.33, -0.73, 0.28], [-0.76, -1.5, 0.26], [0.33, 0.21, -1.15]]}, {"site": "O10", "mean": -1.85, "tensor": [[-2.08, 0.17, -0.77], [0.2, -1.15, 0.18], [-0.86, 0.09, -2.32]]}, {"site": "O11", "mean": -1.91, "tensor": [[-2.02, 0.64, 0.65], [0.61, -1.89, -0.65], [0.59, -0.39, -1.82]]}, {"site": "O12", "mean": -1.99, "tensor": [[-1.52, 0.8, -0.35], [0.68, -3.02, 0.84], [-0.24, 0.7, -1.42]]}], "infrared_active_frequencies_cm-1": [21, 48, 64, 72, 75, 76, 87, 103, 115, 126, 155, 158, 186, 202, 215, 222, 242, 258, 260, 271, 280, 300, 305, 318, 343, 377, 392, 395, 399, 411, 422, 455, 462, 484, 497, 548, 565, 615, 682, 697, 766, 776, 842, 944, 968, 996, 1001, 1018, 1040, 1069, 1088, 1114, 1144, 1165], "permittivity_that_each_adds": [0.55, 0.41, 0.63, 0.21, 0.58, 0.34, 0.06, 0.05, 0.08, 0.05, 0.0, 0.01, 0.02, 0.09, 0.18, 0.15, 0.02, 0.05, 0.03, 0.22, 0.08, 0.21, 0.1, 0.04, 0.13, 0.06, 0.04, 0.13, 0.12, 0.16, 0.05, 0.01, 0.03, 0.06, 0.02, 0.01, 0.04, 0.0, 0.06, 0.07, 0.0, 0.0, 0.07, 0.14, 0.2, 0.1, 0.01, 0.02, 0.04, 0.03, 0.01, 0.02, 0.02, 0.02], "other_optical_frequencies_cm-1": [32, 43, 51, 63, 66, 75, 79, 87, 93, 102, 127, 148, 171, 177, 193, 200, 230, 234, 250, 261, 274, 286, 290, 296, 331, 357, 361, 383, 405, 407, 424, 431, 447, 479, 518, 527, 569, 609, 632, 686, 743, 775, 798, 856, 942, 956, 994, 996, 1019, 1025, 1076, 1099, 1123, 1155], "highest_polar_longitudinal_frequency_cm-1": 1204}, "ground_state": {"method": "r²SCAN", "program": "dft", "energy_above_hull_meV_per_atom": 0, "magnetic_order": "none"}, "notes_on_the_results": {"notes": ["Of the 5.85 that the ions add to the mean permittivity, 0.63 comes from the vibration at 64 cm⁻¹ (kinetic energy 66% Rb and 23% O), 0.58 from that at 75 cm⁻¹ (74% Rb and 14% O) and 0.55 from that at 21 cm⁻¹ (66% O and 30% Rb). The polar vibrations' mean frequency, weighted by what each adds and taken over inverse squares, is 57 cm⁻¹.", "The lowest optical vibration's kinetic energy is 66% O and 30% Rb, and the highest one's 79% O and 21% Si.", "The lowest vibration at Γ, at 21 cm⁻¹, is too near zero to tell whether the crystal would distort.", "The structure's symmetry forbids piezoelectricity."]}, "run_times": {"this_property": ["r²SCAN DFPT Γ-point phonons, permittivity and Born charges with their ground state (37 atoms, 18 k-points, further k-points of its own for the field's response): 1.9 min on 16 vCPUs (Intel Xeon)."]}}